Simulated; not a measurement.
{"formula": "Zr2V4Zn3N3", "space_group": "C2/c", "property": "plasma frequency and Fermi velocity", "method": {"name": "r²SCAN", "program": "The DFT code and BoltzTraP2 26.3.1", "known_error": "In our tests on 28 metals, its plasma frequencies missed the measured ones by 13% in the median and were mostly too high, most of all in the magnets Fe and FeSn, at 1.7 and 2.6 times the measured."}, "notes": ["BoltzTraP2 interpolated the bands from 1469 irreducible k-points. The sums over the Fermi surface are at 300 K, without spin–orbit coupling. The plasma frequency is Drude's, unscreened. All electrons are taken to have one mean free path λ, which isn't calculated. Correlations that make electrons heavier are left out."], "structure": {"cell": {"a": 8.942, "b": 5.162, "c": 13.326, "beta": 102.85}, "sites": [["Zr", "8f", 0.0421, 0.0803, 0.8836], ["V", "8f", 0.1077, 0.4104, 0.0743], ["V", "8f", 0.2287, 0.4203, 0.4259], ["Zn", "4e", 0, 0.4295, 0.25], ["Zn", "8f", 0.2444, 0.1604, 0.2509], ["N", "4c", 0.25, 0.25, 0], ["N", "8f", 0.0827, 0.2477, 0.5002]], "relaxed_in": "r²SCAN", "starting_structure": "a calculated one from the Open Quantum Materials Database"}, "values": {"plasma_frequency_eV": 2.02, "rms_fermi_velocity_1e5_m_per_s": 2.07, "resistivity_times_mean_free_path_1e-16_ohm_m2": 26.8, "lowest_plasma_frequency_eV": 1.83, "highest_plasma_frequency_eV": 2.16, "resistivity_times_mean_free_path_along_best_axis_1e-16_ohm_m2": 23.4, "resistivity_times_mean_free_path_along_worst_axis_1e-16_ohm_m2": 32.1}, "ground_state": {"method": "r²SCAN", "program": "dft", "energy_above_hull_meV_per_atom": 14, "magnetic_order": "none"}, "notes_on_the_results": {"notes": ["The plasma frequency is 2.16 eV at 19° from a, 2.06 along b and 1.83 at 19° from the normal to the ab plane, with a root mean square of 2.02. On their own k-mesh, these sums have 0.46 states per eV and atom at the Fermi level.", "The resistivity times λ is 23.4 × 10⁻¹⁶ Ω m² at 23° from [10−1], 26.3 along b and 32.1 along [101], with a harmonic mean of 26.8."]}, "run_times": {"this_property": ["r²SCAN single point with band energies, 8 runs (24 atoms, 192 k-points): from 22 s (bands at 70 k-points) to 69 s (bands at 734 k-points) on 16 vCPUs (AMD EPYC), summing to 7.1 min.", "BoltzTraP2, band interpolation and Boltzmann transport, 4 runs (24 atoms, 10 bands): from 3 s (70 irreducible k-points) to 10 s (1,469 irreducible k-points) on 4 vCPUs (AMD EPYC), summing to 21 s.", "Together these used 1.9 vCPU-hours."]}}